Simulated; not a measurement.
{"property": "core-level binding energies and their shifts (XPS)", "surface": "hydroxylated anatase TiO₂(001), with 4.7 terminal OH per nm²", "species": "What this step leaves on the surface.", "step": "Co-reactant's ligand exchange, on hydroxylated anatase TiO₂(001), with 4.7 terminal OH per nm²: first Ti(OtBu)₄ binds at O–H and loses OtBu as tBuOH; and in this step H₂O replaces the grafted group's OtBu with OH, releasing tBuOH", "equation": "O–Ti(OtBu)₃* + H₂O → O–Ti(OH)(OtBu)₂* + tBuOH", "notation": "A star marks what is bound to the surface. The atoms before a grafted atom count the surface's hydrogens that its ligands have taken, and it may be bonded to more. OtBu is tert-butoxo.", "molecules": ["Ti(OtBu)₄, tetrakis(tert-butoxo)titanium", "H₂O, water", "tBuOH, tert-butanol"], "structure_from": "r²SCAN+rVV10 in our DFT code relaxed it, after a search with a learned potential. In that functional the step's energy is -0.06 eV, where a negative one is downhill. That doesn't show that the step occurs, and the product may have lower forms.", "series": ["Core levels after a step on several surfaces: first Ti(OtBu)₄ binds at X–H and loses OtBu as tBuOH; and in this step H₂O replaces the grafted group's OtBu with OH, releasing tBuOH, changing the surface", "Core levels after a step on hydroxylated anatase TiO₂(001), with 4.7 terminal OH per nm²: first TiL₄ binds at O–H and loses L as HL; and in this step H₂O replaces the grafted group's L with OH, releasing HL, changing the ligand L"], "slab": "The slab was cut from the bulk crystal, with 4 trilayers, of which the lowest 2 are held. Split water has opened every third row of its Ti–O–Ti bridges, at places that were sought with the learned potential PET-MAD and ranked in r²SCAN+rVV10. Its back has the same ending, which is held too. Here its cell has 81 O, 37 Ti, 30 H and 8 C in all, on 1.28 nm², which makes 0.78 of the added species per nm². The spacing of the opened rows is this cell's, and the slab leaves out the real clean face's reconstruction. One OH in six gives no hydrogen bond.", "definition": "A binding energy is the energy that takes one electron out of that atom's core shell, with the other electrons relaxed and the nuclei held, as in the main line of an X-ray photoelectron spectrum (XPS). It counts from the clean face's vacuum level, with the substrate's own lines held where they are on the clean face, as spectra are aligned in practice. A measured spectrum counts from the sample's Fermi level, and so lies several eV lower, so it's the distances between the lines here, the substrate's included, that compare with one. A shift is this line less the other, so that a positive one is a higher binding energy. Its initial-state part is the change in the depth of the shell's Kohn–Sham level without a hole, and its final-state part is the rest, which is negative where the hole is better screened. Satellites, multiplets and vibrations are left out.", "method": "Plane-wave PAW DFT in VASP 6.6.1, in r²SCAN, HSE06 and PBEsol, all on that one structure, with a cutoff of 450 eV, real-space projectors, Gaussian smearing of 0.05 eV, a shifted 2×2 mesh, and the Coulomb kernel cut off across the vacuum. The PAW files are O, Ti_sv, H and C. Each energy is the difference of two self-consistent total energies, with and without the hole (ΔSCF). The hole is spherical and has no spin, and the rest of the core is frozen. The runs have no spin. The electron leaves the slab. Our own classical correction turns the thin slab, with a hole in every cell, into a thick solid with one hole. It treats the hole as a charge in a layered dielectric (after Komsa and Pasquarello, Phys. Rev. Lett. 110, 095505, 2013), whose permittivity is the slab's own answer to a field in r²SCAN. With a hole the bands' fillings are held, with few or no empty bands, so VASP's warnings of too few bands and of their order are expected. The energy is minimised until a step gains under 3 meV, or for at most 16 steps (twice, if those still gain over 30), in PBEsol from the ground state's orbitals, and then in each other functional from the last one's. That aims at the state which grows out of the ground state, though where the hole pulls an empty level down, electrons can drift into it. HSE06 took one point of that mesh, plus r²SCAN's change from there to the whole mesh. Charges are Bader's, from critic2, and count the hole's own. They're only a rough guide to a shift, since a hole makes its atom's basin swell, and the border between two atoms of one element moves easily. So a species' gain of Bader electrons overstates what the hole draws from the slab, most of all where its atom is bonded to the surface. A bond here is a distance within about 0.4 Å of the sum of two covalent radii.", "scale": "The calculation gives only differences, so each functional is made to match one measured line of each element, which no shift depends on: Ti 2p3/2 at 453.8 eV from the Fermi level in titanium (as given by the X-Ray Data Booklet), with HSE06 made to match r²SCAN on TiCl4 gas instead; O 1s at 539.9 eV in H2O gas (as given by Ozaki et al., 2016); C 1s at 290.84 eV in CH4 gas (as given by Wang and Chong, 2025). ", "known_errors": "Our lab check was on OH, water and small molecules on oxides, half of them on TiO₂. r²SCAN missed 14 measured shifts between two lines of one element in one sample by 0.30 eV on average, or 11% of their mean size (HSE06 by 0.31 eV and PBEsol by 0.29 eV), and by 1.1 at most, and had the right sign in 14 of the 14 of 0.2 eV or more. It missed 4 distances between lines of unlike elements by 0.34 eV on average, or 0.16% (HSE06 by 0.26 eV and PBEsol by 0.53 eV), and by 0.5 at most. That met our own marks. It had no case like this one, with such a species on this sort of substrate, so these values' errors may be larger. A transition metal's own line in a compound is less sure: r²SCAN missed 6 measured shifts of Ti, Cr, Fe and Co between gases by 0.45 eV on average, or 18% (HSE06 by 0.30 eV). The scale of Ti is set in a metallic crystal, and carries over to other materials less well. On such scales r²SCAN's binding energies of gases were off from measurements by -0.1 to +0.1 eV for Sn, -1.2 to -0.3 eV for Ti, -1.1 to -0.3 eV for Cr, +0.3 to +0.4 eV for Fe and +0.2 to +0.9 eV for Co (at most 0.3%), and no other element was tested. A distance between such a line and another element's has that error too, and shifts between like compounds should be surer. On the molecules by which we chose the PAW files, r²SCAN's shifts differed on average from those of all-electron PySCF, whose whole core relaxes, by 0.09 eV for Ti (3%; 3 molecules; 0.10 eV in the final-state part alone), 0.03 eV for O (2%; 8 molecules; 0.05 eV in the final-state part alone) and 0.05 eV for C (1%; 10 molecules; 0.03 eV in the final-state part alone). In tests on a few insulators and semiconductors, a line moved by 0.03 eV on average and 0.16 at most with the holes twice as far apart, at the same coverage (21 holes, in PBEsol); by 0.03 eV on average and 0.10 at most with a thicker slab (9 holes, in PBEsol); by 0.01 eV on average and 0.08 at most with a finer k-mesh (15 holes, in PBEsol); by 0.03 eV on average and 0.13 at most with a cutoff of 600 eV and exact projectors (9 holes, in r²SCAN). Between our thin slabs of one compound, the distance of the substrate's own lines from each other varies by up to about 0.4 eV (0.7 in SrTiO₃). No shift of a surface species from a free molecule was checked against measurements, and such a one also has the error of the face's vacuum level. The lines are for this coverage, and include the field of the species in the other cells. In three PBEsol tests outside metals, a quarter of the coverage moved a line by 0.14 to 0.37 eV, or 14 to 27% of the species' change to the vacuum level. A line also depends on its structure: bonds 0.02 Å shorter moved one molecule's Hf 4f by 0.22 eV.", "substrate": {"about": "Its own lines are of a hole on one atom near the clean slab's middle, which is only 5 Å under its outermost atoms, moved by their initial-state shifts to the mean of that element's atoms there.", "binding_energy_eV": {"Ti 2p3/2": {"r²SCAN": 463.5, "HSE06": 463.84, "PBEsol": 463.03}, "O 1s": {"r²SCAN": 535.65, "HSE06": 535.76, "PBEsol": 535.69}}, "standard_deviation_of_those_atoms'_levels_in_r²SCAN_eV": {"Ti": 0.06, "O": 0.12}, "electronic_permittivity_in_the_slab's_middle_in_r²SCAN": 5.7, "change_of_the_vacuum_level_from_the_clean_face's_in_r²SCAN_eV": -0.87}, "lines": [{"line": "Ti 2p3/2", "atom": "Ti1", "which_is": "Ti in C8H19O3Ti, bonded to 3 O, and to 2 O of the surface", "atoms_like_it_with_itself": 1, "bond_lengths_ang": {"O": [1.78, 1.84, 2.12], "surface O": [1.84, 1.96]}, "height_over_the_clean_face's_outermost_heavy_atom_ang": 0.9, "binding_energy_eV": {"r²SCAN": 462.91, "HSE06": 463.12, "PBEsol": 462.53}, "shifts": [{"from": "the substrate's own line", "eV": {"r²SCAN": -0.59, "HSE06": -0.72, "PBEsol": -0.5}, "initial-state_part_in_r²SCAN_eV": -0.99, "final-state_part_in_r²SCAN_eV": 0.4}, {"from": "free Ti(OtBu)4's Ti bonded to 4 O", "eV": {"r²SCAN": 0.76, "HSE06": 0.79, "PBEsol": 0.69}, "initial-state_part_in_r²SCAN_eV": 1.81, "final-state_part_in_r²SCAN_eV": -1.05}], "in_r²SCAN": {"bader_charge_without_and_with_the_hole_e": [2.26, 2.06], "species'_gain_of_bader_electrons_with_the_hole": 0.51, "correction_for_the_hole's_images_already_included_eV": 2.89}}, {"line": "O 1s", "atom": "O2", "which_is": "O in C8H19O3Ti, bonded to H and Ti, and to Ti of the surface", "atoms_like_it_with_itself": 1, "bond_lengths_ang": {"H": [0.97], "Ti": [2.12], "surface Ti": [2.01]}, "hydrogen_bonds": ["donated to O, 2.20 Å from the H"], "height_over_the_clean_face's_outermost_heavy_atom_ang": -1.1, "binding_energy_eV": {"r²SCAN": 536.91, "HSE06": 537.0, "PBEsol": 536.82}, "shifts": [{"from": "the substrate's own line", "eV": {"r²SCAN": 1.26, "HSE06": 1.25, "PBEsol": 1.14}, "initial-state_part_in_r²SCAN_eV": 0.18, "final-state_part_in_r²SCAN_eV": 1.08}, {"from": "free H2O's O bonded to 2 H", "eV": {"r²SCAN": -2.99, "HSE06": -2.9, "PBEsol": -3.08}, "initial-state_part_in_r²SCAN_eV": 0.87, "final-state_part_in_r²SCAN_eV": -3.86}], "in_r²SCAN": {"bader_charge_without_and_with_the_hole_e": [-1.31, -0.87], "species'_gain_of_bader_electrons_with_the_hole": 0.25, "correction_for_the_hole's_images_already_included_eV": 2.62}}, {"line": "C 1s", "atom": "C3", "which_is": "C in C8H19O3Ti, bonded to O and 3 C", "atoms_like_it_with_itself": 2, "bond_lengths_ang": {"O": [1.43], "C": [1.52, 1.52, 1.53]}, "height_over_the_clean_face's_outermost_heavy_atom_ang": 3.1, "binding_energy_eV": {"r²SCAN": 291.91, "HSE06": 292.01, "PBEsol": 291.97}, "shifts": [{"from": "free Ti(OtBu)4's C bonded to O and 3 C", "eV": {"r²SCAN": 0.18, "HSE06": 0.18, "PBEsol": 0.16}, "initial-state_part_in_r²SCAN_eV": 1.02, "final-state_part_in_r²SCAN_eV": -0.84}], "in_r²SCAN": {"bader_charge_without_and_with_the_hole_e": [0.52, -0.54], "species'_gain_of_bader_electrons_with_the_hole": 0.16, "correction_for_the_hole's_images_already_included_eV": 3.12}}, {"line": "O 1s", "atom": "O4", "which_is": "O in C8H19O3Ti, bonded to C and Ti", "atoms_like_it_with_itself": 2, "bond_lengths_ang": {"C": [1.43], "Ti": [1.78]}, "height_over_the_clean_face's_outermost_heavy_atom_ang": 2.3, "binding_energy_eV": {"r²SCAN": 536.52, "HSE06": 536.51, "PBEsol": 536.64}, "shifts": [{"from": "the substrate's own line", "eV": {"r²SCAN": 0.87, "HSE06": 0.76, "PBEsol": 0.96}, "initial-state_part_in_r²SCAN_eV": 0.04, "final-state_part_in_r²SCAN_eV": 0.83}, {"from": "free Ti(OtBu)4's O bonded to C and Ti", "eV": {"r²SCAN": 0.39, "HSE06": 0.37, "PBEsol": 0.39}, "initial-state_part_in_r²SCAN_eV": 1.5, "final-state_part_in_r²SCAN_eV": -1.11}], "in_r²SCAN": {"bader_charge_without_and_with_the_hole_e": [-1.12, -0.69], "species'_gain_of_bader_electrons_with_the_hole": 0.25, "range_of_the_like_atoms'_initial-state_shifts_from_this_one_eV": [0.0, 0.06], "correction_for_the_hole's_images_already_included_eV": 2.98}}, {"line": "C 1s", "atom": "C5", "which_is": "C in C8H19O3Ti, bonded to 3 H and C", "atoms_like_it_with_itself": 6, "bond_lengths_ang": {"H": [1.09, 1.09, 1.09], "C": [1.52]}, "height_over_the_clean_face's_outermost_heavy_atom_ang": 3.9, "binding_energy_eV": {"r²SCAN": 290.13, "HSE06": 290.16, "PBEsol": 290.11}, "shifts": [{"from": "free Ti(OtBu)4's C bonded to 3 H and C", "eV": {"r²SCAN": 0.08, "HSE06": 0.08, "PBEsol": 0.03}, "initial-state_part_in_r²SCAN_eV": 0.86, "final-state_part_in_r²SCAN_eV": -0.78}], "in_r²SCAN": {"bader_charge_without_and_with_the_hole_e": [-0.05, -1.12], "species'_gain_of_bader_electrons_with_the_hole": 0.15, "range_of_the_like_atoms'_initial-state_shifts_from_this_one_eV": [-0.16, 0.14], "correction_for_the_hole's_images_already_included_eV": 3.21}}, {"line": "O 1s", "atom": "O6", "which_is": "surface O bonded to H and Ti, and to Ti of the species", "atoms_like_it_with_itself": 1, "bond_lengths_ang": {"H": [0.98], "Ti": [2.04], "species Ti": [1.96]}, "hydrogen_bonds": ["donated to O, 1.89 Å from the H"], "height_over_the_clean_face's_outermost_heavy_atom_ang": 0.3, "binding_energy_eV": {"r²SCAN": 536.9, "HSE06": 536.99, "PBEsol": 536.85}, "shifts": [{"from": "the substrate's own line", "eV": {"r²SCAN": 1.24, "HSE06": 1.24, "PBEsol": 1.17}, "initial-state_part_in_r²SCAN_eV": 0.12, "final-state_part_in_r²SCAN_eV": 1.12}], "in_r²SCAN": {"bader_charge_without_and_with_the_hole_e": [-1.3, -0.9], "correction_for_the_hole's_images_already_included_eV": 2.72}}, {"line": "Ti 2p3/2", "atom": "Ti7", "which_is": "surface Ti bonded to 5 O, and to O of the species", "atoms_like_it_with_itself": 1, "bond_lengths_ang": {"O": [1.82, 1.92, 2.02, 2.02, 2.04], "species O": [2.01]}, "height_over_the_clean_face's_outermost_heavy_atom_ang": -1.5, "binding_energy_eV": {"r²SCAN": 463.4, "HSE06": 463.71, "PBEsol": 462.94}, "shifts": [{"from": "the substrate's own line", "eV": {"r²SCAN": -0.1, "HSE06": -0.13, "PBEsol": -0.09}, "initial-state_part_in_r²SCAN_eV": -0.16, "final-state_part_in_r²SCAN_eV": 0.06}], "in_r²SCAN": {"bader_charge_without_and_with_the_hole_e": [2.32, 2.11], "correction_for_the_hole's_images_already_included_eV": 2.55}}, {"line": "O 1s", "atom": "O8", "which_is": "surface O bonded to Ti, and to Ti of the species", "atoms_like_it_with_itself": 1, "bond_lengths_ang": {"Ti": [1.79], "species Ti": [1.84]}, "height_over_the_clean_face's_outermost_heavy_atom_ang": 0.3, "binding_energy_eV": {"r²SCAN": 535.37, "HSE06": 535.42, "PBEsol": 535.44}, "shifts": [{"from": "the substrate's own line", "eV": {"r²SCAN": -0.28, "HSE06": -0.34, "PBEsol": -0.24}, "initial-state_part_in_r²SCAN_eV": -0.49, "final-state_part_in_r²SCAN_eV": 0.21}], "in_r²SCAN": {"bader_charge_without_and_with_the_hole_e": [-1.06, -0.69], "correction_for_the_hole's_images_already_included_eV": 2.72}}], "agreement_of_the_functionals": {"shifts_whose_sign_they_agree_on": 9, "shifts_whose_sign_they_disagree_on": 0, "other_shifts_within_0.1_eV_of_zero_in_one_or_more": 2, "their_mean_span": "0.10 eV, or 13% of the shifts' mean size"}, "clean_face's_top_atoms'_binding_energies_in_r²SCAN_eV": ["O bonded to H and Ti, 0.1 Å deep: 536.17", "O bonded to H and Ti, 0.1 Å deep: 536.97", "Ti bonded to 5 O, 1.7 Å deep: 463.21", "O bonded to 2 Ti, 0.9 Å deep: 535.73", "O bonded to 3 Ti, 1.9 Å deep: 535.79", "O bonded to 3 Ti, 3.5 Å deep: 535.63"], "structure": {"about": "In Å, with z along the outward normal. The atoms with lines are numbered, and the rest of the species and the slab's nearest atoms follow.", "cell_ang": [[11.325, 0.0, 0.0], [0.0, 11.325, 0.0], [0.0, 0.0, 27.0]], "atoms": ["Ti1 0.00 0.00 0.00", "O2 0.53 0.32 -2.03", "C3 -2.05 -0.92 2.20", "O4 -1.06 -0.26 1.40", "C5 1.59 0.99 2.99", "O6 -0.87 1.63 -0.64", "Ti7 -0.10 2.19 -2.45", "O8 -0.07 -1.72 -0.65", "C -2.28 -2.31 1.62", "C -3.32 -0.08 2.15", "C -1.53 -1.00 3.63", "H -2.66 -2.24 0.60", "H -1.35 -2.88 1.62", "H -3.02 -2.84 2.23", "H -3.12 0.94 2.50", "H -3.71 -0.02 1.14", "H -4.09 -0.52 2.79", "H -0.59 -1.55 3.67", "H -2.26 -1.50 4.26", "H -1.36 0.00 4.04", "C 3.77 0.57 1.84", "C 2.30 0.16 1.93", "C 2.19 -1.34 2.20", "O 1.67 0.43 0.65", "H 4.31 -0.05 1.12", "H 3.87 1.62 1.56", "H 4.23 0.43 2.82", "H 2.02 0.80 3.98", "H 0.53 0.76 3.02", "H 1.71 2.05 2.77", "H 2.66 -1.59 3.15", "H 2.69 -1.89 1.40", "H 1.14 -1.65 2.24", "H 1.42 0.08 -2.32", "H -1.84 1.71 -0.52", "H 2.79 1.08 -0.49", "Ti -0.02 -2.30 -2.34", "O -0.01 3.92 -1.91", "O -1.94 2.15 -2.97", "O -0.05 1.91 -4.44", "O 1.85 2.29 -2.97", "H -3.81 0.38 -1.01", "O 1.88 -2.01 -2.86", "H 3.97 -0.29 -1.11", "O -3.65 1.37 -0.98", "O 4.14 -1.28 -1.10", "O -4.22 -1.15 -1.18", "O 3.53 1.18 -1.13", "O -0.03 -4.05 -2.00", "H -5.17 -1.17 -0.98", "O -1.92 -1.97 -2.86", "O 1.84 0.01 -5.30", "Ti -1.93 1.89 -4.89", "Ti 1.84 1.91 -4.88", "O -3.71 -3.99 -1.86", "Ti 1.83 -1.86 -4.87", "O -0.02 -1.91 -4.43", "Ti 3.71 2.36 -2.51"]}, "run_times": ["the ground state of a slab in VASP, in PBEsol and then r²SCAN, with its answer to a field (156 atoms): 1,991 s on 16 vCPUs (AMD EPYC).", "the ground state of a slab in VASP, in PBEsol and then r²SCAN and then HSE06 (156 atoms): 2,979 s on 16 vCPUs (Intel Xeon).", "a core hole of a slab in VASP, in PBEsol and then r²SCAN, 8 runs (156 atoms): 731 to 1,055 s each on 16 vCPUs (AMD EPYC, Intel Xeon).", "a core hole of a slab in VASP, in PBEsol and then r²SCAN and then HSE06, 8 runs (156 atoms): 2,464 to 4,263 s each on 16 vCPUs (AMD EPYC, Intel Xeon)."]}